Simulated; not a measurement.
{"formula": "SrMn(CO3)2", "space_group": "R-3", "property": "phonon spectrum", "method": {"name": "harmonic phonons by finite displacements in r²SCAN+U", "program": "Our DFT code for the forces and phonopy 4.13 for the interpolation, with our own scripts for the force constants and sums", "known_error": "In our tests of r²SCAN, 11 of 136 crystals with a measured structure had an imaginary mode, and in 7 crystals whose lowest mode was at 20i to 73i cm⁻¹, VASP's lay within 9 cm⁻¹ of it."}, "notes": ["The force constants are from frozen waves at 8 distinct wavevectors, on a superlattice that is at least 9 Å across.", "Its magnetic state has less symmetry than its space group, as has any distortion that comes with it, which can split modes, and where it makes two kinds of one named point, the softer is listed.", "The LO–TO splitting is from Born charges and ε∞ found by perturbation theory in our DFT code with PBEsol+U, on the crystal as relaxed in PBEsol+U, with a U of 3.9 eV on Mn, so the longitudinal modes and the highest frequency are less sure than the rest.", "The optical frequencies at Γ are without the shift of the longitudinal modes.", "The zone's boundary is listed only where a wave doubles the cell.", "The dispersion's lines are in the reciprocal axes of the conventional cell, and run from Γ up to the wave that doubles the primitive cell. A point with * is interpolated, which is least sure for the lowest branches, and can make a real mode imaginary. At ζ = 0 the longitudinal modes have their shift for that direction. On a superlattice under 10 Å across, a low mode with * can be off by half or more, as one was in our test of HfVGe. The moments make some equivalent directions unlike. Each line is only one of those, and its indices don't say which.", "A negative frequency is an imaginary one.", "Wavevectors q are in the reciprocal axes of the conventional cell.", "The remaining notes are on the crystal's structure and ground state.", "In our tests on oxides of divalent Mn or Ni, the gap in r²SCAN with a U was mostly too narrow, by up to 1.8 eV.", "r²SCAN+U can choose the wrong magnetic order, or give one to a crystal that really has none."], "caution": "Some of these results are doubtful; see the notes after them.", "structure": {"cell": {"a": 4.991, "c": 16.884}, "sites": [["Sr", "3a", 0, 0, 0], ["Mn", "3b", 0, 0, 0.5], ["C", "6c", 0, 0, 0.2423], ["O", "18f", 0.0448, 0.2771, 0.2436]], "relaxed_in": "r²SCAN+U (U = 1.7 eV on Mn)", "starting_structure": "a calculated one from the Alexandria database"}, "values": {"has_imaginary_modes": true, "most_imaginary_frequency_cm-1": -35, "most_imaginary_at": "q = (0, 1/2, 1)", "highest_frequency_cm-1": 1548, "optical_frequencies_at_gamma_cm-1": [65, 93, 94, 144, 144, 162, 176, 176, 218, 270, 270, 271, 271, 281, 328, 705, 705, 706, 706, 852, 858, 1093, 1094, 1410, 1410, 1430, 1430], "highest_longitudinal_frequency_at_gamma_cm-1": 1548, "frequencies_at_zone_boundary_cm-1": {"q = (0, 1/2, 1)": [-35, 80, 89, 99, 106, 131, 145, 160, 170, 189, 204, 229, 252, 279, 289, 294, 299, 318, 698, 698, 704, 710, 854, 856, 1091, 1092, 1415, 1438, 1455, 1532], "q = (1/2, 0, 1/2)": [32, 52, 101, 110, 116, 133, 147, 177, 177, 184, 186, 208, 257, 262, 282, 294, 311, 315, 697, 700, 705, 710, 854, 856, 1091, 1092, 1424, 1440, 1475, 1521], "q = (0, 0, 3/2)": [71, 71, 80, 80, 123, 126, 126, 129, 141, 183, 185, 186, 252, 252, 287, 287, 343, 348, 704, 704, 707, 707, 861, 862, 1094, 1094, 1409, 1410, 1430, 1431]}, "dispersion_cm-1": {"(ζ, 0, 0)": {"ζ = 0": [0, 0, 0, 65, 94, 111, 144, 144, 162, 176, 194, 218, 270, 271, 271, 281, 328, 341, 705, 705, 706, 707, 852, 858, 1093, 1094, 1410, 1430, 1430, 1548], "ζ = 3/4*": [40, 65, 85, 88, 97, 135, 146, 155, 165, 172, 204, 211, 256, 267, 289, 293, 311, 326, 701, 703, 705, 707, 856, 858, 1090, 1092, 1417, 1435, 1452, 1489], "ζ = 3/2": [-35, 80, 89, 99, 106, 131, 145, 160, 170, 189, 204, 229, 252, 279, 289, 294, 299, 318, 698, 698, 704, 710, 854, 856, 1091, 1092, 1415, 1438, 1455, 1532]}, "(ζ, ζ, 0)": {"ζ = 0": [0, 0, 0, 65, 94, 111, 144, 144, 162, 176, 194, 218, 270, 271, 271, 281, 328, 341, 705, 705, 706, 707, 852, 858, 1093, 1094, 1410, 1430, 1430, 1548], "ζ = 1/3*": [58, 70, 95, 104, 111, 131, 155, 170, 180, 193, 196, 208, 255, 263, 286, 296, 301, 314, 697, 701, 704, 706, 855, 855, 1092, 1092, 1433, 1439, 1472, 1515], "ζ = 1/2": [-35, 80, 89, 99, 106, 131, 145, 160, 170, 189, 204, 229, 252, 279, 289, 294, 299, 318, 698, 698, 704, 710, 854, 856, 1091, 1092, 1415, 1438, 1455, 1532]}, "(0, 0, ζ)": {"ζ = 0": [0, 0, 0, 93, 94, 116, 144, 144, 162, 176, 176, 218, 270, 271, 271, 271, 328, 359, 705, 705, 706, 706, 858, 863, 1093, 1094, 1410, 1410, 1430, 1430], "ζ = 3/4*": [42, 42, 73, 91, 92, 122, 134, 134, 157, 181, 182, 203, 258, 258, 283, 283, 334, 356, 704, 705, 707, 707, 859, 863, 1093, 1094, 1410, 1410, 1430, 1430], "ζ = 3/2": [71, 71, 80, 80, 123, 126, 126, 129, 141, 183, 185, 186, 252, 252, 287, 287, 343, 348, 704, 704, 707, 707, 861, 862, 1094, 1094, 1409, 1410, 1430, 1431]}}, "density_of_states": {"bin_width_cm-1": 100, "percent_of_modes": [12, 23, 18, 6, 0, 0, 3, 10, 7, 0, 7, 0, 0, 0, 11, 3], "percent_imaginary": 0.1}, "mean_frequency_cm-1": null, "zero_point_energy_meV_per_atom": null, "vibrational_entropy_J_per_K_mol_atoms": null, "isochoric_heat_capacity_J_per_K_mol_atoms": null}, "ground_state": {"method": "r²SCAN+U", "program": "our DFT code", "energy_above_hull_meV_per_atom": 19, "magnetic_order": "antiferromagnetic"}, "notes_on_the_results": {"notes": ["There are imaginary modes at 3 of the 8 wavevectors that were calculated. The lowest calculated mode is 35i cm⁻¹ at q = (0, 1/2, 1). It has 42% of its kinetic energy on Sr, 41% on O and 13% on Mn, and moves the atoms mostly perpendicular to c. O moves furthest. So the crystal would distort at 0 K, unless zero-point motion prevents it. Heat can make such a structure stable, which harmonic phonons can't show.", "The sums over the modes don't count as values, since they need every mode to be real. With every imaginary mode, which is 0.1% of all, taken as a real one of the same size, the sums over the zone give a mean frequency of 529 cm⁻¹, a zero-point energy of 98.3 meV per atom, and at 298 K an entropy of 20.1 and a heat capacity of 16.1 J/(K·mol of atoms). The lowest gap in the spectrum runs from 229 to 250 cm⁻¹.", "The forces are those of its calculated antiferromagnetic order at 0 K."]}, "run_times": {"this_property": ["Our DFT code, r²SCAN+U single point, 151 runs (spin-polarised): from 7 s (20 atoms, 48 k-points) to 25 s (40 atoms, 24 k-points) on 16 vCPUs (AMD EPYC), summing to 41 min.", "Our DFT code, PBEsol+U single point (20 atoms, 40 k-points, spin-polarised): 11 s on 4 vCPUs (AMD EPYC).", "Our DFT code, PBEsol+U single point (20 atoms, 168 k-points, spin-polarised): 14 s on 16 vCPUs (AMD EPYC).", "Our DFT code, PBEsol+U relaxation (20 atoms, 40 k-points, spin-polarised, 5 steps): 11 s on 16 vCPUs (AMD EPYC).", "Our DFT code, PBEsol+U single point with band energies, 2 runs (20 atoms, 168 k-points, spin-polarised): 19 s (bands at 51 k-points) and 27 s (bands at 177 k-points) on 16 vCPUs (AMD EPYC).", "Our DFT code, PBEsol+U DFPT permittivity and Born charges with their ground state (20 atoms, 40 k-points, further k-points of its own for the field's response, spin-polarised): 25 s on 16 vCPUs (AMD EPYC).", "phonopy, phonon spectrum and thermal properties from given force constants (10 atoms): 5 s on 4 vCPUs (AMD EPYC).", "phonopy, phonon density of states from given force constants (10 atoms): 3 s on 4 vCPUs (AMD EPYC).", "phonopy, phonon dispersion from given force constants (10 atoms): 2 s on 4 vCPUs (AMD EPYC).", "Together these used 11 vCPU-hours."]}}